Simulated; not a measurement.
{"molecule": "SiF3", "what": "The cross section and rate for the ionisation of silicon trifluoride by electrons, with its polarisability, in the gas", "formula": "F3Si", "about": "Each species is calculated as one molecule in vacuum, in its lowest form found. Molecules are chosen to fill series, and some have never been made.", "series": ["The ions of MF3, in the gas", "The ions of SiF2X, in the gas", "The ions of SiX3, in the gas", "The ions of SiH₃₋ₙFₙ, in the gas", "The ions of SiMe₃₋ₙFₙ, in the gas", "The ions of SiEt₃₋ₙFₙ, in the gas", "The ions of Si(iPr)₃₋ₙFₙ, in the gas", "The ions of Si(CF3)₃₋ₙFₙ, in the gas", "The ions of Si(vinyl)₃₋ₙFₙ, in the gas", "The ions of Si(SiH3)₃₋ₙFₙ, in the gas", "The ions of SiFₙ, in the gas", "The ions of SiF₃₋ₙClₙ, in the gas", "The ions of SiF₃₋ₙBrₙ, in the gas", "The ions of SiF₃₋ₙIₙ, in the gas", "The ions of SiF₃₋ₙ(NCO)ₙ, in the gas", "The ions of SiF₃₋ₙ(NH2)ₙ, in the gas", "The ions of SiF₃₋ₙ(NMe2)ₙ, in the gas", "The ions of SiF₃₋ₙ(OH)ₙ, in the gas", "The ions of SiF₃₋ₙ(OMe)ₙ, in the gas", "The ions of SiF₃₋ₙ(OEt)ₙ, in the gas", "The ions of SiF₃₋ₙ(OtBu)ₙ, in the gas", "The ions of SiF₃₋ₙ(SH)ₙ, in the gas"], "method": {"structure": "The lowest form found of the neutral, a doublet, from starts that the learned potential OrbMol-v2 proposed. It was relaxed in ωB97X-D3(BJ), in PySCF.", "cross_section": "The binary-encounter-Bethe (BEB) model of Kim and Rudd (Phys. Rev. A 50, 3954), a formula with no fitted constant, on the binding and kinetic energies of Hartree–Fock orbitals from PySCF 2.15.1. Those are in def2-TZVP. The level with the largest share (96%) of the orbital that ωB97X-D3(BJ)'s ion lacks is moved to ωB97M-V's vertical ionisation energy, as is any that lies above that, and the others keep Hartree–Fock's energies, which are often too deep. The rates depend strongly on those levels, so they're rougher than the peak. It's the total over all the ions that a collision gives, but leaves out excitation followed by autoionisation. Orbitals of like energies are listed together. Atoms beyond Ne have that basis uncontracted, and SBKJC core potentials, after Huo and Kim (Chem. Phys. Lett. 319, 576). Ionisation from those cores is left out.", "on_G₀W₀'s_levels": "The same sum, on ωB97X-D3(BJ)'s orbitals in that basis, with their binding energies from PySCF's G₀W₀ (density-fitted, by analytic continuation), and with no level moved. Each estimates a band of the photoelectron spectrum, without spin–orbit coupling, though beyond about 20 eV a real band often breaks up into satellites. Levels that DFT puts deeper than 40 eV only keep DFT's energies, and are marked so. A level's make-up is Löwdin's, in the free atoms' orbitals. Each spin has levels of its own, which only roughly stand for the ion's multiplets.", "dipole_and_polarisability": "ωB97M-V without its VV10 term, in PySCF, with all electrons in x2c-TZVPPall and diffuse functions. The polarisability is the electronic part alone, from the dipole in small static fields."}, "checks_against_measurements": ["On 13 measured peak cross sections of main-group molecules (etchants, CO2 and halides of Si, Ga, Ge and Sn), BEB on Hartree–Fock's levels is off by a mean of 1.54 Å² (20.6%), and it misses the limits that were set beforehand (20% in values, 50% in their differences, and 85% of those with the right sign). Its mean signed error is -9.8%, and its largest is 3.71 Å². Its differences between related molecules are 38% off, and 10 of the 11 that are clearly not zero have the right sign. On those 13, BEB on G₀W₀'s levels is off by 22.7%, and misses the limits too. On 7 more (alcohols, oxides of nitrogen and C2H2), which are too few to judge, the two are off by 12.5% and 20.6%, or 16.1% and 19.5% with a rough value for SiMe4.", "The rates, and the cross sections away from the peak, aren't checked.", "On 240 measured photoelectron bands up to 20 eV, of 50 small closed-shell molecules with no metal (matched in order), G₀W₀ is off by a mean of 0.24 eV (1.6%) and at most 1.0 eV, which passes the limit of 3% that was set beforehand. On 58 measured first bands of closed shells, many with heavy atoms, G₀W₀ is off by a mean of 0.15 eV (1.3%) and at most 0.5 eV, which passes the limit of 3% that was set beforehand. Radicals' aren't checked.", "On 16 measured polarisabilities (of hydrides, halides, three metallocenes and OsO4), ωB97M-V is off by a mean of 0.31 Å³ (3.6%), which passes the limit of 6% that was set beforehand, as do its trends. It had no case like this one, so this counts as unchecked."], "doubts": ["Some of these results are doubtful; see the notes after them."], "vertical_ionisation_energy_eV": {"ωB97M-V": 10.52, "PBE0-D3(BJ)": 10.78, "r²SCAN-D4": 10.72, "B2GP-PLYP-D3(BJ)": 10.69, "CCSD(T)": 10.67}, "Hartree–Fock_orbitals_[binding_eV,kinetic_eV,electrons]": [[11.7, 32.2, 1, "moved to the ionisation energy"], [18.0, 88.4, 2], [18.4, 85.3, 4], [19.1, 81.7, 4], [19.4, 75.3, 1], [20.2, 75.4, 3], [20.7, 78.5, 2], [22.3, 70.1, 1], [22.8, 67.5, 1], [44.0, 103.5, 5], [44.8, 98.6, 1], [716.3, 1013.4, 6]], "BEB_cross_section_Å²": {"12 eV": 0.0874, "15 eV": 0.26, "20 eV": 0.602, "30 eV": 2.13, "50 eV": 3.88, "70 eV": 4.64, "100 eV": 5.0, "200 eV": 4.61, "500 eV": 3.05, "1000 eV": 1.95}, "its_peak": {"eV": 113, "Å²": 5.03}, "BEB_rate_coefficient_for_Maxwellian_electrons_m³_per_s": {"kT = 2 eV": {"value": 4.3e-17, "with_the_methods'_highest_and_lowest_ionisation_energies": [3.6e-17, 4.3e-17]}, "kT = 3 eV": {"value": 3.7e-16, "with_the_methods'_highest_and_lowest_ionisation_energies": [3.4e-16, 3.7e-16]}, "kT = 5 eV": {"value": 3e-15, "with_the_methods'_highest_and_lowest_ionisation_energies": [2.8e-15, 3e-15]}, "kT = 10 eV": {"value": 2.1e-14, "with_the_methods'_highest_and_lowest_ionisation_energies": [2e-14, 2.1e-14]}}, "on_G₀W₀'s_levels": {"G₀W₀_levels_[binding_eV,kinetic_eV,electrons,make-up]": [[10.9, 37.6, 1, "40% Si 3s, 30% Si 3p"], [16.0, 90.5, 2, "100% F 2p"], [16.4, 86.4, 4, "98% F 2p"], [17.1, 82.1, 4, "98% F 2p"], [17.5, 72.6, 1, "87% F 2p"], [17.9, 70.0, 1, "83% F 2p"], [18.6, 78.7, 4, "90% F 2p"], [20.5, 68.8, 2, "76% F 2p"], [38.1, 104.1, 5, "88% F 2s"], [38.9, 97.5, 1, "82% F 2s"], [674.5, 1012.9, 6, "100% F 1s", "DFT's"]], "BEB_cross_section_Å²": {"12 eV": 0.0555, "15 eV": 0.204, "20 eV": 0.864, "30 eV": 2.68, "50 eV": 4.63, "70 eV": 5.44, "100 eV": 5.8, "200 eV": 5.26, "500 eV": 3.46, "1000 eV": 2.19}, "its_peak": {"eV": 108, "Å²": 5.81}, "BEB_rate_coefficient_for_Maxwellian_electrons_m³_per_s": {"kT = 2 eV": 3.6e-17, "kT = 3 eV": 3.9e-16, "kT = 5 eV": 3.5e-15, "kT = 10 eV": 2.6e-14}, "agreement": "Its first level, at 10.87 eV, is 3% above ωB97M-V's vertical ionisation energy. Its peak is 16% above that on Hartree–Fock's levels, and its rate at kT = 3 eV is 4% above theirs."}, "in_ωB97M-V": {"dipole_moment_D": 1.22, "mean_polarisability_Å³": 3.96}, "atoms_in_ωB97X-D3(BJ)_Å": "Si 0.000 0.000 0.000; F -1.018 0.771 0.944; F -0.079 0.657 -1.443; F 1.465 0.237 0.564", "notes_on_the_results": {"doubts": ["The peak cross section on Hartree–Fock's levels is 1.63 Å² (48%) above the measured value that our check had for this molecule. Either may be at fault."]}, "run_times": ["ωB97X-D3(BJ) relaxations of a neutral species, with its vibrations, and its single points in four functionals and with spin–orbit coupling, and its ions at that structure, its Hartree–Fock orbitals and its dipole in small fields, in PySCF (4 atoms): 106 s on 4 vCPUs (Intel Xeon).", "ωB97X-D3(BJ) single points of a neutral and its cation, with the neutral's Hartree–Fock orbitals and G0W0 levels, in PySCF (4 atoms): 21 s on 4 vCPUs (AMD EPYC)."]}